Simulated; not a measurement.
{"formula": "CsLiNpSe3", "space_group": "Cmcm", "property": "orbital make-up of the electronic states", "method": {"name": "r²SCAN+rVV10, with Löwdin's projections of the states", "program": "our DFT code", "known_error": "In our tests on 61 crystals, our DFT code and VASP agreed within 0.05 eV on a centre and 1 point on a share nine times in ten, but another choice of orbitals often changes a share by 10 to 60% of itself, and typically moves a centre by 0.1 eV, or by 0.3 for an early metal's d and 0.7 for a metal's p."}, "notes": ["Our DFT code projects the states on free atoms' orbitals, made orthogonal by Löwdin's method, and our own script averages over energy, so counts and shares are approximate.", "A shell's centre is the mean energy of the middle 80% of its filled states, over all its element's atoms, and its marks are the means around their 10% and 90% points. Its count includes its share of the bonds, so a formally empty shell has one too.", "Energies are from the valence-band top, and states are counted down to −12 eV, or −17 for Cs 5p, Np 6d and Se 4p. A shell may have gaps between its marks, so its centre is a mean and needn't be a level. Weight in a distant band can pull a mark far out, and the centre too.", "In reality the 5f states of Np are much changed by spin–orbit coupling and by correlation, which are left out, so their figures are only a rough guide.", "The shares of the highest filled and the lowest empty state are means over any states that are degenerate with them. Those within 0.3 eV can differ, since a flatter band nearby can outweigh that state.", "The rest of the states lies in shells that aren't named, such as most elements' outer s, or in no orbital, as between the atoms. Most metals' empty p shells aren't projected on, so their neighbours' counts and shares take in part of that weight.", "The empty d shell of Cs isn't projected on, so the other atoms' shares take in part of that weight.", "The d shell of Np is wide enough to take in part of the neighbours' states, so its weight in the filled states can be too high.", "These states are calculated without spin–orbit coupling, which would split Cs 5p and Se 4p.", "The remaining notes are on the crystal's structure and ground state.", "A partly filled 5f shell has several states in r²SCAN, and a calculation can end in one that is up to 0.1 eV per atom above the lowest, with another gap and another ranking of the magnetic orders.", "The ground state's moments on neptunium are the spins alone, without the orbital moments that spin–orbit coupling brings. The real moments on neptunium, and their order, may be quite different, or they may vanish.", "r²SCAN puts the filled 5f levels of neptunium too high and the empty ones too low, so the real gap may be much wider than r²SCAN's.", "With spin–orbit coupling a gap in r²SCAN+rVV10 is usually too narrow, so it needn't be nearer the real one than the gap without.", "r²SCAN+rVV10 can choose the wrong magnetic order, or give one to a crystal that really has none."], "caution": "The crystal's structure or ground state is in some doubt; see the notes after the results.", "values": {"filled_shells": {"Cs 5p": {"electrons_per_atom": 6.0, "centre_eV": -7.85, "lower_mark_eV": -8.1, "upper_mark_eV": -7.7}, "Np 6d": {"electrons_per_atom": 2.3, "centre_eV": null, "lower_mark_eV": null, "upper_mark_eV": -1.4}, "Np 5f": {"electrons_per_atom": 3.9, "centre_eV": -0.8, "lower_mark_eV": -1.7, "upper_mark_eV": -0.2}, "Se 4p": {"electrons_per_atom": 4.7, "centre_eV": -1.67, "lower_mark_eV": -2.8, "upper_mark_eV": -0.7}}, "shares_within_0.3_eV_of_the_valence_band_top_percent": {"Np 5f": 59, "Se 4p": 38, "Np 6d": 1, "the rest": 2}, "shares_within_0.3_eV_of_the_conduction_band_bottom_percent": {"Np 5f": 88, "Se 4p": 7, "Np 6d": 3, "the rest": 2}, "shares_of_the_highest_filled_state_percent": {"Np 5f": 56, "Se 4p": 43, "the rest": 2}, "shares_of_the_lowest_empty_state_percent": {"Np 5f": 93, "Se 4p": 4, "Np 6d": 1, "the rest": 2}, "other_spins_edge_below_the_valence_band_top_eV": 0.43, "other_spins_edge_above_the_conduction_band_bottom_eV": 0.95, "top_and_bottom_have_opposite_spins": false}, "structure": {"cell": {"a": 4.24, "b": 15.312, "c": 10.95}, "sites": [["Cs", "4c", 0, 0.2603, 0.25], ["Li", "4c", 0, 0.5403, 0.25], ["Np", "4a", 0, 0, 0], ["Se", "4c", 0, 0.9514, 0.25], ["Se", "8f", 0, 0.3814, 0.5477]], "relaxed_in": "r²SCAN+rVV10", "starting_structure": "a calculated one from the Open Quantum Materials Database"}, "ground_state": {"method": "r²SCAN+rVV10", "program": "our DFT code", "energy_above_hull_meV_per_atom": 0, "magnetic_order": "ferromagnetic", "kind_of_order_is_decided_in_this_method": false}, "notes_on_the_results": {"notes": ["Part of Np 6d lies far down, among the s bands, which pull its lower mark down to −11.8 eV, and can pull its centre too, which comes out at −3.43 eV, so neither is given as a value.", "The highest energy at which Cs 5p holds most of the states is −7.59 eV, and the next band begins 4.10 eV above that.", "The remaining notes are on the crystal's structure and ground state.", "The magnetic order is undecided, since the lowest states are too close to rank with confidence."]}, "run_times": {"this_property": ["Our DFT code, r²SCAN+rVV10 single point with density of states (12 atoms, 147 k-points, 980-point k-mesh for the density of states, spin-polarised): 7.5 min on 16 vCPUs (Intel Xeon)."]}}